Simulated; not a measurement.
{"formula": "KPCl6", "space_group": "F-43m", "property": "band gap", "method": {"name": "HSE06, without phonons or spin–orbit coupling, but for the values that name the coupling", "program": "dft", "known_error": "In our tests on 150 semiconductors to which it gave 1 to 4 eV, HSE06 missed the measured gap by 0.3 eV on average, and was up to about 1 eV too narrow in ionic ones."}, "values": {"band_gap_eV": 2.41, "gap_type": "direct", "valence_top_at": "Γ", "conduction_bottom_at": "Γ", "least_direct_gap_eV": 2.41, "band_gap_with_spin_orbit_eV": 2.39}, "structure": {"cell": {"a": 9.45}, "sites": [["K", "4a", 0, 0, 0], ["P", "4c", 0.25, 0.25, 0.25], ["Cl", "24g", 0.0217, 0.25, 0.25]], "relaxed_in": "r²SCAN+rVV10", "starting_structure": "a calculated one, made by putting other elements into a structure from the Materials Project or the Crystallography Open Database and relaxing it with the learned potential PET-OMat"}, "ground_state": {"method": "r²SCAN+rVV10", "program": "dft", "energy_above_hull_meV_per_atom": 29, "band_gap_eV": 1.44, "magnetic_order": "none"}, "notes_on_the_results": {"notes": ["The gap with spin–orbit coupling is HSE06's, less the 0.02 eV that the coupling takes from the gap in r²SCAN on this structure."]}, "run_times": {"this_property": ["HSE06 single point (8 atoms, 4×4×4 k-mesh): 7 s on 16 vCPUs (Intel Xeon).", "r²SCAN single point, 2 runs (8 atoms): 3 s (4×4×4 k-mesh) and 9 s (6×6×6 k-mesh) on 4 vCPUs (Intel Xeon).", "r²SCAN single point with band energies, 2 runs (8 atoms, 4×4×4 k-mesh): 9 s (bands at 2 k-points) and 10 s (bands at 20 k-points) on 4 vCPUs (Intel Xeon).", "r²SCAN+SOC single point with band energies (8 atoms, 4×4×4 k-mesh, with a search for the band edges over many further k-points): 17 s on 16 vCPUs (Intel Xeon).", "Together these used 8.5 vCPU-minutes.", "Of these, the runs added for a study of the band edges with spin–orbit coupling (methods run: r²SCAN, r²SCAN+SOC) used 6.6 vCPU-minutes.", "A calculation may also rest on runs that weren't added for it."]}}